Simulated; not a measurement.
{"formula": "Ba2YCu3O7", "space_group": "Pmmm", "property": "the elastic constants, and the bulk, shear and Young's moduli", "method": {"name": "small strains, starting from the crystal as relaxed in r²SCAN", "program": "VASP 6.6.1", "run_in": "r²SCAN", "as_run": ["VASP strained the relaxed crystal, in r²SCAN."], "in_general": "The cell is strained slightly along each independent direction, its atoms are relaxed, and the elastic constants are read from the stresses, in the ground state's own method and magnetic order. The moduli are Hill's means for a dense polycrystal at 0 K. They say how a perfect crystal gives at first, and nothing of when it yields or breaks. Our DFT code, VASP or ABINIT gives the forces and stresses, and our own scripts fit the constants to them. Outside our DFT code they also relax the atoms, and they correct VASP's stress for its cutoff.", "caveats": ["The ground state's runs didn't search the filling of the open d or f shell, so a state of lower energy, perhaps with a gap, may have been missed."]}, "notes": ["VASP strained the relaxed crystal, in r²SCAN."], "caution": "Some of these results are doubtful; see the notes after them.", "values": {"bulk_modulus_in_GPa": null, "shear_modulus_in_GPa": null, "Young's_modulus_in_GPa": null}, "structure": {"cell": {"a": 3.82, "b": 3.871, "c": 11.637}, "sites": [["Ba", "2q", 0, 0, 0.3181], ["Y", "1a", 0, 0, 0], ["Cu", "1h", 0.5, 0.5, 0.5], ["Cu", "2t", 0.5, 0.5, 0.1459], ["O", "1d", 0.5, 0, 0.5], ["O", "2r", 0, 0.5, 0.1222], ["O", "2s", 0.5, 0, 0.1224], ["O", "2t", 0.5, 0.5, 0.3409]], "relaxed_in": "r²SCAN", "starting_structure": "a measured one from the Crystallography Open Database"}, "notes_on_the_results": {"notes": ["Stiffness: no reliable result. A strained cell lies 0.8 meV per atom lower than it would if its stress were linear in the strain, so the stresses give no reliable elastic constants. That can happen where a strain lets an open shell's orbitals or spins settle into another state, or where the crystal is near an instability.", "A linear fit to the stresses all the same gives, in GPa, C₁₁ = 238, C₁₂ = 128, C₁₃ = 67.7, C₂₂ = 267, C₂₃ = 66.1, C₃₃ = 164, C₄₄ = 57.8, C₅₅ = 47.2, C₆₆ = 97.0 (atoms relaxed under strains of about 2%, x along a and y in the plane of a and b). Hill's mean of those gives a bulk modulus of 127 GPa and a shear modulus of 65.1 GPa. These numbers may be far off, and don't count as results."]}, "run_times": {"this_calculation": ["The learned potential PET-OMat, finite-difference Hessian to precondition DFT's relaxation, 7 runs (26 atoms): 16 to 18 s each on 4 vCPUs (AMD EPYC), summing to 1.9 min.", "VASP, r²SCAN relaxation in a fixed cell for the elastic constants, 7 runs (26 atoms, 10×10×10 k-mesh, spin-polarised): from 2.3 h (2 steps) to 5.9 h (3 steps) on 32 vCPUs, summing to 31 h.", "Together these used 988 vCPU-hours."]}}